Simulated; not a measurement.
{"formula": "CaLaPd5As2", "space_group": "P4/mmm", "property": "plasma frequency and Fermi velocity", "method": {"name": "r²SCAN", "program": "The DFT code and BoltzTraP2 26.3.1", "known_error": "In our tests on 28 metals, its plasma frequencies missed the measured ones by 13% in the median and were mostly too high, most of all in the magnets Fe and FeSn, at 1.7 and 2.6 times the measured."}, "notes": ["BoltzTraP2 interpolated the bands from 792 irreducible k-points. The sums over the Fermi surface are at 300 K, without spin–orbit coupling. The plasma frequency is Drude's, unscreened. All electrons are taken to have one mean free path λ, which isn't calculated. Correlations that make electrons heavier are left out."], "structure": {"cell": {"a": 4.345, "c": 8.812}, "sites": [["Ca", "1a", 0, 0, 0], ["La", "1b", 0, 0, 0.5], ["Pd", "1c", 0.5, 0.5, 0], ["Pd", "4i", 0, 0.5, 0.2212], ["As", "2h", 0.5, 0.5, 0.3551]], "relaxed_in": "r²SCAN", "starting_structure": "a calculated one from the Alexandria database"}, "values": {"plasma_frequency_eV": 3.49, "rms_fermi_velocity_1e5_m_per_s": 6.29, "resistivity_times_mean_free_path_1e-16_ohm_m2": 26.5, "lowest_plasma_frequency_eV": 2.71, "highest_plasma_frequency_eV": 3.83, "resistivity_times_mean_free_path_along_best_axis_1e-16_ohm_m2": 22.5, "resistivity_times_mean_free_path_along_worst_axis_1e-16_ohm_m2": 41.6}, "ground_state": {"method": "r²SCAN", "program": "dft", "energy_above_hull_meV_per_atom": 64, "magnetic_order": "none"}, "notes_on_the_results": {"notes": ["The plasma frequency is 3.83 eV in the ab plane and 2.71 along c, with a root mean square of 3.49. On their own k-mesh, these sums have 0.22 states per eV and atom at the Fermi level.", "The resistivity times λ is 22.5 × 10⁻¹⁶ Ω m² in the ab plane and 41.6 along c, with a harmonic mean of 26.5."]}, "run_times": {"this_property": ["r²SCAN single point with band energies (9 atoms, 294 k-points, bands at 56 k-points): 10 s on 4 vCPUs (AMD EPYC).", "r²SCAN single point with band energies, 6 runs (9 atoms, 294 k-points): from 6 s (bands at 312 k-points) to 19 s (bands at 792 k-points) on 16 vCPUs (AMD EPYC), summing to 83 s.", "BoltzTraP2, band interpolation and Boltzmann transport, 4 runs (9 atoms, 5 bands): from 5 s (56 irreducible k-points) to 14 s (792 irreducible k-points) on 4 vCPUs (AMD EPYC), summing to 35 s.", "Together these used 25 vCPU-minutes."]}}